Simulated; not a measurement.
{"formula": "CsKRe2O8", "space_group": "R-3m", "property": "spin–orbit splittings at the band edges", "method": {"name": "r²SCAN with spin–orbit coupling", "program": "dft", "known_error": "In our tests on 11 semiconductors with no atom heavier than tellurium, r²SCAN's split-off energies were typically 5% under the measured ones (in Carrier and Wei, arXiv:cond-mat/0403409), while its gaps are usually too narrow, and its spin splittings have had only one test against measurement (Sakano et al., arXiv:1205.3005)."}, "notes": ["The bands, and so the gap, were made self-consistent with spin–orbit coupling, with no atom moved.", "The crystal has an inversion, which with time reversal keeps every level twofold, so no band's spins are split.", "Coordinates of k are in the reciprocal axes of the conventional cell.", "The remaining notes are on the crystal's structure and ground state.", "The gap in r²SCAN is typically 20 to 30% too narrow, by our tests."], "structure": {"cell": {"a": 6.143, "c": 21.232}, "sites": [["Cs", "3a", 0, 0, 0], ["K", "3b", 0, 0, 0.5], ["Re", "6c", 0, 0, 0.2318], ["O", "6c", 0, 0, 0.1501], ["O", "18h", 0.1532, 0.8468, 0.2588]], "relaxed_in": "r²SCAN", "starting_structure": "a calculated one from the Alexandria database"}, "values": {"r²SCAN_gap_without_the_coupling_eV": 4.87, "r²SCAN_gap_with_the_coupling_eV": 4.84, "valence_top_at": "zone-boundary point k = (0.5, 0, 0.5)", "conduction_bottom_at": "zone-boundary point k = (0, 0, 1.5)", "valence_spin_splitting_meV": 0, "valence_spin_splitting_coefficient_α_eV_Å": 0, "conduction_spin_splitting_meV": 0, "conduction_spin_splitting_coefficient_α_eV_Å": 0}, "ground_state": {"method": "r²SCAN", "program": "dft", "energy_above_hull_meV_per_atom": 25, "magnetic_order": "none"}, "notes_on_the_results": {"notes": ["Without the coupling, neither edge is a threefold level that lies clear of the other bands, so no split-off energy is given.", "The remaining notes are on the crystal's structure and ground state.", "The crystal's relaxation began in space group C2/m with 12 atoms in the primitive cell, and ended within 0.03 Å of the higher symmetry of space group R-3m."]}, "run_times": {"this_property": ["r²SCAN+SOC single point with band energies (12 atoms, 45 k-points, with a search for the band edges over many further k-points): 14 s on 16 vCPUs (Intel Xeon)."]}}